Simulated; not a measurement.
{"formula": "Zr3VFe4", "space_group": "P4/mmm", "property": "relaxed structure and formation energy", "method": {"name": "r²SCAN", "program": "dft", "known_error": "On magnetic metals in our tests, it missed measured formation enthalpies by 0.08 eV per atom and volumes by 2% on average. Its competing phases and elements may have used any of our builds. Put on one zero, their energies agreed within 0.13 meV per atom in nine of ten, but about one magnetic run in fifty ended in another state."}, "notes": ["A learned potential took the relaxation's first steps, and DFT finished it. No distortion of lower symmetry was looked for, except any that an order of spins or orbitals brings, so the crystal may be unstable against one.", "The hull is built from a list of measured and predicted phases of these elements, in the same method. Most of those were relaxed by a learned potential and then loosely by DFT, which in a few left the potential's cell as it was.", "In our tests the cohesive energies of 22 transition metals missed by 0.4 eV per atom on average, and a compound carries its elements' errors in proportion.", "The states at the Fermi level are averaged over about 0.1 eV.", "A label such as Zr1 counts that element's sites, in the structure's order.", "The formation energy is relative to ω-Zr (lower in r²SCAN than its usual form), bcc V and ferromagnetic bcc Fe.", "Our list of phases has no other structure of this formula, so none was compared.", "r²SCAN puts the magnetic metals Cr, Fe and Co too low in energy beside many of their compounds, so one that has been made can seem unstable, most of all where that element is among its competing phases. In our tests, the formation energies of CoSb, Co₂P, Zr₂Co, HfCo₂, FeGe, FeSi and Cr₃Si lay about 0.1 to 0.2 eV per atom above measured ones, but those of Pt's alloys with Cr or Fe (CrPt₃, FePt, FePt₃ and Fe₃Pt) lay about as far below.", "r²SCAN can give a metal moments that are too large, or that the real one lacks, and can choose the wrong order."], "caution": "Some of these results are doubtful; see the notes after them.", "values": {"formation_energy_eV_per_atom": -0.01, "energy_above_hull_meV_per_atom": 142, "cohesive_energy_eV_per_atom": 5.06, "band_gap_eV": 0.0, "states_at_fermi_level_per_eV_per_atom": 0.71, "unenhanced_sommerfeld_coefficient_mJ_per_K2_per_mol_of_atoms": 1.67, "density_g_per_cm3": 7.21, "volume_Å3_per_atom": 15.77, "magnetic_order": "ferrimagnetic", "kind_of_order_is_decided_in_this_method": false, "net_moment_μB_per_formula_unit": 3.08, "dimensions_of_bonding": 3, "is_polar": false, "nearest_neighbours_Å": {"V–Fe": 2.61, "Zr–Fe": 2.74}, "neighbours": {"Zr1": "8 Fe at 2.77 Å and 6 Zr (4 at 3.15 and 2 at 3.23 Å)", "Zr2": "8 Fe (4 at 2.74 and 4 at 2.84 Å), 1 V at 3.12 Å and 5 Zr (4 at 3.15 and 1 at 3.23 Å)", "V": "8 Fe at 2.61 Å, 2 Zr at 3.12 Å and 4 V at 3.15 Å", "Fe1": "8 Zr (4 at 2.74 and 4 at 2.77 Å) and 4 Fe at 3.15 Å", "Fe2": "4 V at 2.61 Å, 5 Fe (1 at 2.74 and 4 at 3.15 Å) and 4 Zr at 2.84 Å"}, "lowest_mixture_of_other_formulas": [{"formula": "ZrFe2", "space_group": "Fd-3m", "share_of_atoms": 0.562, "formation_energy_eV_per_atom": -0.199, "structure_is_from": "the Materials Project"}, {"formula": "ZrVFe", "space_group": "Imma", "share_of_atoms": 0.375, "formation_energy_eV_per_atom": -0.107, "structure_is_from": "Alexandria"}, {"formula": "Zr", "share_of_atoms": 0.062}], "energy_above_that_mixture_meV_per_atom": 142}, "structure": {"cell": {"a": 3.151, "c": 12.71}, "sites": [["Zr", "1a", 0, 0, 0], ["Zr", "2g", 0, 0, 0.2542], ["V", "1b", 0, 0, 0.5], ["Fe", "2h", 0.5, 0.5, 0.1293], ["Fe", "2h", 0.5, 0.5, 0.3923]], "relaxed_in": "r²SCAN", "before_relaxation": {"source": "a guess, made by putting other elements into a known structure and scaling its cell", "space_group": "P4/mmm", "cell": {"a": 3.094, "c": 12.485}, "sites": [["Zr", "1a", 0, 0, 0], ["Zr", "2g", 0, 0, 0.2517], ["V", "1b", 0, 0, 0.5], ["Fe", "2h", 0.5, 0.5, 0.127], ["Fe", "2h", 0.5, 0.5, 0.3826]]}}, "notes_on_the_results": {"notes": ["The magnetic order is undecided, since the lowest states are too close to rank with confidence."]}, "run_times": {"relaxation_and_ground_state": ["The learned potential PET-OMat, first guess at the structure, which DFT may not use (8 atoms): 11 s on 4 vCPUs (AMD EPYC).", "r²SCAN single point, 2 runs (8 atoms, spin-polarised): 27 s (72 k-points) and 4.4 min (288 k-points, light settings) on 4 vCPUs (AMD EPYC).", "r²SCAN single point, 3 runs (16 atoms, 200 k-points, spin-polarised, light settings): 99 s to 2.6 min each on 16 vCPUs (AMD EPYC), summing to 6.9 min.", "r²SCAN relaxation, 3 runs (spin-polarised): from 17 s (8 atoms, 288 k-points, 7 steps) to 59 s (16 atoms, 144 k-points, 8 steps) on 16 vCPUs (AMD EPYC), summing to 98 s.", "r²SCAN single point, 22 runs: from 10 s (8 atoms, 324 k-points, light settings) to 43 s (16 atoms, 162 k-points, spin-polarised, light settings) on 4 vCPUs (AMD EPYC), summing to 8.7 min.", "r²SCAN single point, 14 runs (16 atoms, spin-polarised): from 18 s (196 k-points, light settings) to 38 s (200 k-points, light settings) on 16 vCPUs (AMD EPYC), summing to 6.1 min.", "r²SCAN single point with band energies (8 atoms, 676 k-points, bands at 198 k-points, spin-polarised): 17 s on 16 vCPUs (AMD EPYC).", "Together these used 4.9 vCPU-hours."]}}